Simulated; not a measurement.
{"formula": "CaBi2PdO6", "space_group": "R3", "property": "surface energy and band edges", "of": {"face": "(1 0 -1 4)", "terminations": ["O, with 2 O at 0.97 Å beneath it as cut", "O, with O at 0.37 Å, O at 0.53 Å and 2 Bi at 1.09 Å beneath it as cut"]}, "method": {"name": "r²SCAN on a slab, with HSE06 for the band edges that are marked so", "program": "dft", "known_error": "In our tests on ten faces, ionisation energies were on average 0.4 eV off in HSE06 and 0.8 in r²SCAN, and up to 1.1 and 1.7 too low (MgO), and seven faces' affinities 0.3 and 0.4 eV off on average, and up to 0.9 and 1.2; the surface energy is untested."}, "notes": ["The band edges are the crystal's own, and leave out the face's states in the gap, which either side may hold.", "The cut parts a slightly buckled plane of atoms, and a face that ends in the whole plane can have very different values.", "The cut breaks 8.4 Bi–O (2.32 to 2.49 Å), 6.3 Ca–O (2.22 to 2.36 Å) and 2.1 Pd–O (1.97 Å) bonds per nm², for the two new faces together.", "The slab's two sides differ, so its energy and stress are their means, and any pair of numbers is in the order of the terminations.", "The slab is bare and stoichiometric. A learned potential (PET-OMat) chose its cut and starting positions, from which r²SCAN relaxed it, with its middle held. A reconstruction may have been missed.", "The remaining notes are on the crystal's structure and ground state.", "In our tests on compounds of Rh, Ir, Pd, Pt or Au with oxygen or a halogen, the gap in r²SCAN was typically 30 to 50% narrower than HSE06's, which may itself be too wide."], "caution": "Some of these results are doubtful; see the notes after them.", "values": {"mean_surface_energy_J_per_m2": 0.86, "ionisation_energy_eV": [4.37, 5.97], "electron_affinity_eV": [3.0, 4.6], "ionisation_energy_hse06_eV": [4.79, 6.66], "electron_affinity_hse06_eV": [2.45, 4.33], "empty_surface_states_below_conduction_bottom_eV": 1.03, "mean_tensile_surface_stress_averaged_over_directions_N_per_m": 0.6, "outer_atoms_move_out_from_slab_middle_A": [{"O": -0.57}, {"O": -0.02}]}, "structure": {"cell": {"a": 5.8, "c": 14.47}, "sites": [["Ca", "3a", 0, 0, 0], ["Bi", "3a", 0, 0, 0.2189], ["Bi", "3a", 0, 0, 0.7254], ["Pd", "3a", 0, 0, 0.5151], ["O", "9b", 0.0062, 0.4121, 0.7779], ["O", "9b", 0.0457, 0.7636, 0.602]], "relaxed_in": "r²SCAN", "starting_structure": "a calculated one from the Alexandria database", "slab": {"atoms": 60, "thickness_A": 17.6, "surface_cell": {"a": 5.8, "b": 8.25, "gamma": 90.0}}}, "ground_state": {"method": "r²SCAN", "program": "dft", "energy_above_hull_meV_per_atom": 58, "magnetic_order": "none"}, "notes_on_the_results": {"notes": ["Relaxing moves O atoms by up to 1.1 Å, so the values are of a face that has rearranged, and may no longer end as it was cut.", "The slab has a gap of at most 0.3 eV, because its faces have states of their own or charge passes between them. Moments or a larger reconstruction could widen the gap and lower the energy.", "The surface stress isn't converged with thickness: a thinner slab gives 0.4 N/m.", "The values leave out spin–orbit coupling, which takes the crystal's gap from 1.37 to 1.31 eV, and can move both band edges.", "Another cut of this face, which the learned potential puts about as low or lower, wasn't calculated to the end or failed a check."]}, "run_times": {"this_property": ["The learned potential PET-OMat, first guess at the structure, which DFT may not use (10 atoms): 9 s on 4 vCPUs (AMD EPYC).", "The learned potential PET-OMat, screening and relaxations of candidate slabs, 4 runs (at most 128 atoms): from 68 s (1 face) to 6.5 min (14 faces) on 16 vCPUs, summing to 12 min.", "r²SCAN single point, 22 runs: from 12 s (20 atoms, 72 k-points) to 13 min (100 atoms, 60 k-points, cell with vacuum) on 16 vCPUs, summing to 59 min.", "r²SCAN single point, 8 runs: from 11 s (10 atoms, 108 k-points) to 38 s (10 atoms, 225 k-points) on 4 vCPUs (AMD EPYC), summing to 2.9 min.", "r²SCAN relaxation in a fixed cell, 7 runs (cell with vacuum): from 20 s (30 atoms, 9 k-points, 7 steps) to 8.9 min (100 atoms, 28 k-points, 8 steps) on 16 vCPUs, summing to 16 min.", "r²SCAN single point with band energies, 3 runs (cell with vacuum): from 91 s (50 atoms, 25 k-points, bands at 38 k-points) to 11 min (100 atoms, 60 k-points, bands at 22 k-points) on 16 vCPUs, summing to 14 min.", "r²SCAN single point with band energies, 2 runs (10 atoms, bands at 1 k-point): 8 s (4×4×4 k-mesh) and 9 s (5×5×5 k-mesh) on 4 vCPUs (AMD EPYC).", "HSE06 single point with band energies (10 atoms, 5×5×5 k-mesh, bands at 3 k-points): 27 s on 16 vCPUs (AMD EPYC).", "HSE06 single point, 2 runs (cell with vacuum): 41 s (30 atoms, 9 k-points) and 69 s (40 atoms, 6 k-points) on 16 vCPUs (AMD EPYC).", "Together these used 28 vCPU-hours.", "These runs were for 6 cuts of its faces together."]}}